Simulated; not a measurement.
{"formula": "Cu3AsSe2S2", "space_group": "Fmm2", "property": "Seebeck coefficient against doping and temperature", "of": {"carriers": "electrons"}, "method": {"name": "Boltzmann equation at a constant relaxation time, on r²SCAN's bands with spin–orbit coupling", "program": "The DFT code and BoltzTraP2 26.3.1", "known_error": "In our tests on six undoped semimetals at 300 K, it had the wrong sign in four, and missed the measured coefficients by 9 to 177 μV/K. In later tests with the DFT code on ScAs and WSi₂, whose bands overlap by over 1 eV, it had the right signs, and missed their small coefficients by up to 7 μV/K. Our only test on a doped crystal whose bands overlap by over 0.1 eV in r²SCAN was Cu₃SbSe₄, which is really a semiconductor, and there it missed measured coefficients by up to 340 μV/K."}, "notes": ["BoltzTraP2 interpolated the bands from 829 k-points that symmetry leaves distinct, and misses further points near the edges by about 3 meV.", "Each mass is that of one parabolic band with as many electrons and the same conductivity or Seebeck coefficient. Those are of the electrons alone, and count the undoped crystal's own among them.", "The values without an axis are for grains of all orientations side by side.", "While one sign of carrier conducts, the coefficient depends on how the relaxation time changes with energy, and not on its length. The second set of values has scattering in proportion to the density of states, which in doped crystals missed measurements by more, nearly always falling short, and sometimes had the wrong sign. Among undoped semimetals it had the measured sign in CoSi, NbP, NbAs, TaAs and ScAs, but on r²SCAN's bands not in Fe₂VAl.", "Doping only moves the Fermi level in the static crystal's bands, which is crude at 10²¹ per cm³. Phonon drag and polarons are left out, and whether the crystal can be so doped or so heated isn't calculated.", "The remaining notes are on the crystal's structure and ground state.", "r²SCAN puts Cu's and Ag's filled d levels too high, so such a compound's gap is typically 0.6 to 1.1 eV too narrow, and can close."], "caution": "Some of these results are doubtful; see the notes after them.", "values": {"net_doping_per_cm3": [1e+18, 1e+19, 1e+20, 1e+21], "seebeck_coefficient_microvolt_per_K": {"300 K": [29, 29, 25, -22], "600 K": [44, 44, 38, -29], "900 K": [50, 50, 44, -16]}, "seebeck_coefficient_with_scattering_by_density_of_states_microvolt_per_K": {"300 K": [7, 6, 4, -1], "600 K": [10, 10, 8, -1], "900 K": [11, 11, 10, 3]}, "seebeck_coefficient_by_axis_microvolt_per_K": {"a": {"300 K": [32, 31, 28, -30], "600 K": [46, 45, 39, -38], "900 K": [49, 48, 43, -24]}, "b": {"300 K": [9, 8, 3, -29], "600 K": [10, 9, 3, -47], "900 K": [11, 11, 4, -45]}, "c": {"300 K": [48, 48, 48, 21], "600 K": [82, 82, 82, 45], "900 K": [102, 102, 101, 69]}}, "conductivity_over_relaxation_time_1e18_per_ohm_m_s": {"300 K": [33, 33, 31, 32], "600 K": [37, 37, 36, 35], "900 K": [43, 43, 42, 40]}, "conductivity_over_relaxation_time_by_axis_1e18_per_ohm_m_s": {"a": {"300 K": [38, 38, 36, 38], "600 K": [43, 43, 41, 42], "900 K": [51, 51, 50, 49]}, "b": {"300 K": [31, 31, 31, 44], "600 K": [36, 36, 36, 46], "900 K": [44, 44, 44, 50]}, "c": {"300 K": [29, 29, 27, 13], "600 K": [31, 31, 29, 16], "900 K": [34, 34, 32, 21]}}, "undoped_seebeck_coefficient_microvolt_per_K": {"300 K": 29, "600 K": 44, "900 K": 50}, "undoped_seebeck_coefficient_with_scattering_by_density_of_states_microvolt_per_K": {"300 K": 7, "600 K": 10, "900 K": 11}, "undoped_seebeck_coefficient_by_axis_microvolt_per_K": {"a": {"300 K": 32, "600 K": 46, "900 K": 49}, "b": {"300 K": 9, "600 K": 10, "900 K": 11}, "c": {"300 K": 48, "600 K": 82, "900 K": 102}}, "undoped_conductivity_over_relaxation_time_1e18_per_ohm_m_s": {"300 K": 33, "600 K": 37, "900 K": 43}, "undoped_conductivity_over_relaxation_time_by_axis_1e18_per_ohm_m_s": {"a": {"300 K": 38, "600 K": 43, "900 K": 51}, "b": {"300 K": 31, "600 K": 36, "900 K": 44}, "c": {"300 K": 29, "600 K": 31, "900 K": 34}}, "undoped_carriers_of_each_sign_per_cm3": {"300 K": 3.4e+20, "600 K": 4.3e+20, "900 K": 5.8e+20}, "fermi_level_above_the_conduction_band_bottom_eV": {"300 K": [0.27, 0.27, 0.29, 0.42], "600 K": [0.28, 0.28, 0.29, 0.41], "900 K": [0.29, 0.29, 0.3, 0.4]}, "conductivity_mass_in_electron_masses": {"300 K": [0.58, 0.58, 0.6, 0.91], "600 K": [0.67, 0.67, 0.69, 0.94], "900 K": [0.81, 0.81, 0.83, 1.0]}, "seebeck_mass_in_electron_masses": {"300 K": [0.63, 0.63, 0.65, 0.93], "600 K": [0.72, 0.73, 0.74, 1.1], "900 K": [0.86, 0.87, 0.88, 1.1]}, "highest_power_factor_over_relaxation_time_1e10_W_per_m_K2_s": {"300 K": 1.6, "600 K": 2.9, "900 K": 1.1}, "doping_at_that_power_factor_per_cm3": {"300 K": 1e+21, "600 K": 1e+21, "900 K": 1e+21}, "seebeck_coefficient_at_that_power_factor_microvolt_per_K": {"300 K": -22, "600 K": -29, "900 K": -16}, "overlap_of_these_bands_eV": 0.42}, "structure": {"cell": {"a": 7.592, "b": 7.703, "c": 10.787}, "sites": [["Cu", "4a", 0, 0, 0], ["Cu", "8b", 0.25, 0.25, 0.2241], ["As", "4a", 0, 0, 0.4894], ["Se", "8c", 0, 0.245, 0.8598], ["S", "8d", 0.2529, 0, 0.1151]], "relaxed_in": "r²SCAN", "starting_structure": "a calculated one from the Open Quantum Materials Database"}, "ground_state": {"method": "r²SCAN", "program": "dft", "energy_above_hull_meV_per_atom": 28, "magnetic_order": "none"}, "notes_on_the_results": {"notes": ["The undoped crystal's own electrons and holes change the coefficient by 10 μV/K or more up to 10²⁰ per cm³ at 300 K, up to 10²¹ at 600 K and up to 10²¹ at 900 K, and the second set's often at heavier doping and lower temperature too. Those values, of which some even have their sign reversed, hang on the overlap, and on giving electrons and holes the same relaxation time. r²SCAN can close a real gap.", "The bands have an overlap of 0.42 eV, against an overlap of 0.43 eV without spin–orbit coupling. A narrow gap or an overlap can change much with the method, and these results with it.", "Within 0.3 eV of their bottom, the conduction bands have minima at a point near k = (0.1, 1, 0) (2 valleys, with one spin), at the zone-boundary point k = (0, 1, 0) (one valley, with one spin, 0.02 eV higher) and at the zone-boundary point k = (1, 0, 0) (one valley, 0.12 eV higher). Here k is in the reciprocal axes of the conventional cell. Valleys with a barrier of under 15 meV between them count as one. Where the coupling parts the spins, a valley that is named for a point may lie beside it.", "If the real crystal has a gap, even HSE06 may leave it too narrow or closed, since the structure was relaxed without one, which can move the bonds that set it.", "The undoped values hang on the overlap, and the coefficient above all on the assumption that electrons and holes have the same relaxation time.", "The highest power factor is sought among the dopings of 10¹⁷ to 10²¹ per cm³ that give the coefficient the carriers' own sign, and leave the Fermi level within 0.5 eV of the overlap. At 300, 600 and 900 K it is still rising at one of those limits. At 300, 600 and 900 K its coefficient is under 100 μV/K in size, so the carriers' own conduction of heat would leave a poor thermoelectric."]}, "run_times": {"this_property": ["r²SCAN+SOC single point with band energies, 4 runs (8 atoms, 400 k-points): from 33 s (bands at 48 k-points) to 1.9 min (bands at 271 k-points) on 16 vCPUs (AMD EPYC), summing to 5.5 min.", "BoltzTraP2, band interpolation and Boltzmann transport (8 atoms, 12 bands, 829 irreducible k-points): 24 s on 4 vCPUs (AMD EPYC).", "BoltzTraP2, band interpolation and search for valleys (8 atoms, 12 bands, 829 irreducible k-points): 25 s on 4 vCPUs (AMD EPYC).", "Together these used 91 vCPU-minutes."]}}